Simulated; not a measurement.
{"formula": "La5FeZn2", "space_group": "Pbam", "property": "orbital make-up of the electronic states", "method": {"name": "r²SCAN, with Löwdin's projections of the states", "program": "our DFT code", "known_error": "In our tests on 61 crystals, our DFT code and VASP agreed within 0.05 eV on a centre and 1 point on a share nine times in ten, but another choice of orbitals often changes a share by 10 to 60% of itself, and typically moves a centre by 0.1 eV, or by 0.3 for an early metal's d and 0.7 for a metal's p."}, "notes": ["Our DFT code projects the states on free atoms' orbitals, made orthogonal by Löwdin's method, and our own script averages over energy, so counts and shares are approximate.", "A shell's centre is the mean energy of the middle 80% of its filled states, over all its element's atoms, and its marks are the means around their 10% and 90% points. Its count includes its share of the bonds, so a formally empty shell has one too.", "In our tests against measurement (in arXiv:1505.05245 and arXiv:2007.11150), r²SCAN put the d states of Zn and Cd 1.6 to 3.2 eV too high.", "Energies are from the Fermi level, and states are counted down to −12 eV, or −17 for La 5d and Zn 3d. A shell may have gaps between its marks, so its centre is a mean and needn't be a level. Weight in a distant band can pull a mark far out, and the centre too.", "Densities of states are of both spins, and are converged to about 5%, except beside narrow peaks and in dips. Those at the Fermi level are averaged over about 0.1 eV, so beside a steep edge they take in its tail.", "The rest of the states lies in shells that aren't named, such as most elements' outer s, or in no orbital, as between the atoms. Most metals' empty p shells aren't projected on, so their neighbours' counts and shares take in part of that weight.", "The d shell of La is wide enough to take in part of the neighbours' states, so its weight in the filled states and at the Fermi level can be too high.", "The f shell of La is empty in the free atom, so its count is mixed in from other states, and its weight in the filled states and at the Fermi level depends much on the projection.", "The remaining notes are on the crystal's structure and ground state.", "r²SCAN puts the magnetic metals Cr, Fe and Co too low in energy beside many of their compounds, so one that has been made can seem unstable, most of all where that element is among its competing phases.", "r²SCAN can give a metal moments that are too large, or that the real one lacks, and can choose the wrong order."], "caution": "The crystal's structure or ground state is in some doubt; see the notes after the results.", "structure": {"cell": {"a": 7.133, "b": 12.006, "c": 5.336}, "sites": [["La", "2a", 0, 0, 0], ["La", "4g", 0.1412, 0.3035, 0], ["La", "4h", 0.1642, 0.6033, 0.5], ["Fe", "2c", 0, 0.5, 0], ["Zn", "4h", 0.1045, 0.8634, 0.5]], "relaxed_in": "r²SCAN", "starting_structure": "a calculated one from the Alexandria database"}, "values": {"filled_shells": {"La 5d": {"electrons_per_atom": 2.5, "centre_eV": -1.3, "lower_mark_eV": -3.5, "upper_mark_eV": -0.2}, "La 4f": {"electrons_per_atom": 0.2, "centre_eV": -0.93, "lower_mark_eV": -2.9, "upper_mark_eV": -0.1}, "Fe 3d": {"electrons_per_atom": 6.7, "centre_eV": -2.02, "lower_mark_eV": -2.8, "upper_mark_eV": -0.6}, "Zn 3d": {"electrons_per_atom": 9.9, "centre_eV": -7.07, "lower_mark_eV": -7.1, "upper_mark_eV": -7.0}}, "states_at_the_fermi_level_per_eV_per_atom": 0.79, "mean_states_per_eV_per_atom_in_ranges_from_the_fermi_level": {"−1.5 to 0 eV": 1.1, "−0.3 to 0 eV": 1.03, "0 to 0.3 eV": 0.83, "0 to 1.5 eV": 1.2}, "shares_at_the_fermi_level_percent": {"La 5d": 64, "Fe 3d": 10, "La 4f": 8, "the rest": 18}, "states_at_the_fermi_level_per_eV_per_atom_of_its_element": {"La 5d": 0.8, "La 4f": 0.096, "Fe 3d": 0.64, "Zn 3d": 0.009}}, "ground_state": {"method": "r²SCAN", "program": "our DFT code", "energy_above_hull_meV_per_atom": 103, "magnetic_order": "antiferromagnetic"}, "notes_on_the_results": {"notes": ["Within 1.5 eV of the Fermi level the density of states, per eV and atom and averaged over about 0.1 eV, is highest (1.62) at the upper end of that range. Within 1.5 eV of the Fermi level it is lowest (0.76) at +0.05 eV.", "The remaining notes are on the crystal's structure and ground state.", "The crystal's relaxation moved far from the starting structure."]}, "run_times": {"this_property": ["Our DFT code, r²SCAN single point with density of states (32 atoms, 60 k-points, 324-point k-mesh for the density of states, spin-polarised): 5.6 min on 16 vCPUs (AMD EPYC)."]}}